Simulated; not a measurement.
{"formula": "La5MgRe3O16", "space_group": "P-1", "property": "surface energy and band edges", "of": {"face": "(0 0 1)", "termination": "half a plane of La, with O at 0.66 Å beneath it as cut"}, "method": {"name": "r²SCAN on a slab, with HSE06 for the band edges that are marked so", "program": "dft", "known_error": "Magnets with a gap are untested, and on ten faces of other crystals ionisation energies were on average 0.8 eV too low in r²SCAN and 0.4 eV off in HSE06, and up to 1.7 and 1.1 too low."}, "notes": ["The slab was started in the crystal's magnetic order, and no other was tried at the face.", "The moments are sizes, for each element's outermost atoms, however deep those lie. Each is within a sphere whose radius is about 0.4 of its atom's shortest bond, so a change in that bond at the face changes the value by that alone.", "The cut leaves half of one plane on each side, and a face that ends in a whole plane can have very different values.", "The cut breaks 12.6 La–O (2.40 to 2.57 Å), 6.3 Re–O (1.96 Å) and 3.1 Re–Re (2.38 Å) bonds per nm², for the two new faces together.", "The slab's atoms weren't shaken in DFT, so any distortion that orders the orbitals at the face may have been missed. In our tests with a U on six faces whose ions have a choice of orbitals, shaking lowered two surface energies, by 12 and 23%.", "The slab is bare and stoichiometric. A learned potential (PET-OMat) chose its cut and starting positions, from which r²SCAN relaxed it, with its middle held. A reconstruction may have been missed.", "The values leave out spin–orbit coupling.", "The remaining notes are on the crystal's structure and ground state.", "The magnetic orders were compared without spin–orbit coupling, which is strong on Re, and can change which is lowest.", "r²SCAN can choose the wrong magnetic order, or give one to a crystal that really has none."], "caution": "Some of these results are doubtful; see the notes after them.", "values": {"surface_energy_J_per_m2": 1.36, "ionisation_energy_eV": 4.18, "electron_affinity_eV": 3.68, "ionisation_energy_hse06_eV": 4.89, "electron_affinity_hse06_eV": 3.37, "gap_at_face_eV": 0.5, "tensile_surface_stress_averaged_over_directions_N_per_m": -0.4, "outer_atoms_move_out_from_slab_middle_A": {"La": -0.62}, "moment_within_spheres_of_topmost_atoms_μB": {"Re": {"least": 0, "greatest": 0.32}}, "their_moment_within_spheres_in_the_crystal_μB": {"Re": 0.01}}, "structure": {"cell": {"a": 5.637, "b": 5.638, "c": 10.17, "alpha": 93.47, "beta": 93.28, "gamma": 90.87}, "sites": [["La", "1a", 0, 0, 0], ["La", "2i", 0.0325, 0.5066, 0.7036], ["La", "2i", 0.4857, 0.9738, 0.3036], ["Mg", "1h", 0.5, 0.5, 0.5], ["Re", "1b", 0, 0, 0.5], ["Re", "2i", 0.4447, 0.4439, 0.105], ["O", "2i", 0.0726, 0.0742, 0.6847], ["O", "2i", 0.1917, 0.28, 0.4639], ["O", "2i", 0.2249, 0.2207, 0.1749], ["O", "2i", 0.2289, 0.6956, 0.1341], ["O", "2i", 0.2961, 0.8002, 0.499], ["O", "2i", 0.2975, 0.7647, 0.8655], ["O", "2i", 0.3099, 0.3051, 0.935], ["O", "2i", 0.4581, 0.4577, 0.6987]], "relaxed_in": "r²SCAN", "starting_structure": "a measured one from the Crystallography Open Database", "slab": {"atoms": 150, "thickness_A": 30.4, "surface_cell": {"a": 7.91, "b": 8.03, "gamma": 90.0}}}, "ground_state": {"method": "r²SCAN", "program": "dft", "energy_above_hull_meV_per_atom": 9, "magnetic_order": "antiferromagnetic"}, "notes_on_the_results": {"notes": ["Those differ slightly, which adds to the error of any difference between the runs, and can by itself fail a check.", "Relaxing moves O atoms by up to 1.7 Å, so the values are of a face that has rearranged, and may no longer end as it was cut.", "Another cut of this face, which the learned potential puts about as low or lower, wasn't calculated to the end or failed a check.", "The remaining notes are on the crystal's structure and ground state.", "Without a U, the gap in r²SCAN of a compound with moments on an open d shell can be several times too narrow."]}, "run_times": {"this_property": ["The learned potential PET-OMat, first guess at the structure, which DFT may not use (50 atoms): 9 s on 4 vCPUs (AMD EPYC).", "The learned potential PET-OMat, screening and relaxations of candidate slabs, 6 runs: from 11 s (at most 96 atoms) to 36 min (at most 200 atoms, 13 faces) on 16 vCPUs, summing to 60 min.", "r²SCAN relaxation in a fixed cell, 5 runs (spin-polarised, cell with vacuum): from 7.4 min (100 atoms, 4 k-points, 16 steps) to 19 min (100 atoms, 16 k-points, 6 steps) on 16 vCPUs, summing to 66 min.", "r²SCAN relaxation in a fixed cell, 2 runs (spin-polarised, cell with vacuum): 16 min (300 atoms, 3 k-points, 9 steps) and 68 min (150 atoms, 16 k-points, 19 steps) on 32 vCPUs (Intel Xeon).", "r²SCAN single point, 15 runs (spin-polarised): from 72 s (50 atoms, 54 k-points) to 38 min (150 atoms, 16 k-points, cell with vacuum) on 16 vCPUs, summing to 3.0 h.", "r²SCAN single point, 5 runs (spin-polarised, cell with vacuum): from 19 min (300 atoms, 8 k-points) to 74 min (150 atoms, 49 k-points) on 32 vCPUs (Intel Xeon), summing to 3.3 h.", "r²SCAN single point with band energies, 2 runs (spin-polarised, cell with vacuum): 26 min (300 atoms, 8 k-points, bands at 11 k-points) and 27 min (150 atoms, 25 k-points, bands at 14 k-points) on 32 vCPUs (Intel Xeon).", "r²SCAN single point with band energies, 3 runs (spin-polarised): from 34 s (50 atoms, 12 k-points, bands at 1 k-point) to 15 min (150 atoms, 16 k-points, bands at 20 k-points, cell with vacuum) on 16 vCPUs (Intel Xeon), summing to 18 min.", "r²SCAN single point, with its SCF unconverged (150 atoms, 49 k-points, spin-polarised, cell with vacuum): 6.8 h on 32 vCPUs (Intel Xeon).", "r²SCAN single point, out of memory (150 atoms, 49 k-points, spin-polarised, cell with vacuum): 6 s on 32 vCPUs (Intel Xeon).", "r²SCAN single point (150 atoms, 49 k-points, spin-polarised, cell with vacuum): 5.6 h on 32 vCPUs (Intel Xeon).", "HSE06 single point with band energies (50 atoms, 12 k-points, bands at 1 k-point, spin-polarised): 4.2 min on 32 vCPUs (Intel Xeon).", "HSE06 single point (100 atoms, 4 k-points, spin-polarised, cell with vacuum): 30 min on 16 vCPUs (Intel Xeon).", "HSE06 single point (100 atoms, 6 k-points, spin-polarised, cell with vacuum): 21 min on 32 vCPUs (Intel Xeon).", "Together these used 682 vCPU-hours.", "These runs were for 6 cuts of its faces together."]}}